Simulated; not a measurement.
{"formula": "ZnInGaO4", "space_group": "Cmcm", "property": "point defect", "of": {"defect": "In on Zn's site"}, "method": {"name": "HSE06 supercell at one k-point, with the atoms held where r²SCAN left them after a search in PBEsol, and corrected for its size", "program": "VASP 6.6.1, with our DFT code for the band gap and the permittivities, and pydefect 0.10.1 for the correction", "known_error": "This sort of defect wasn't checked systematically, but donors' levels deeper than 0.1 eV were 0.3 eV from measured ones on average, and anion vacancies' 0.5 eV."}, "notes": ["Charges from +1 to −1 were calculated, in a supercell of 84 atoms whose images lie 9.8 Å apart. There, at one mean-value k-point, away from Γ, VASP relaxed eight defect structures with PBEsol, and then, with r²SCAN, the best at each charge that the defect held. A relaxation stops, often at its first step in the second functional, once it is predicted to gain under 4 meV more in the first or 8 meV in the second, and that gain is counted. One that runs out of steps may have up to 50 meV left. The size correction (after Kumagai and Oba) uses a static permittivity of 9 to 23 by axis.", "Only the nearest neighbours are listed, so longer bonds may be left out.", "The remaining notes are on the crystal's structure and ground state.", "The gap of an oxide of Zn, Cd, In or tetravalent Sn in r²SCAN is often half the real one."], "caution": "Some of these results are doubtful; see the notes after them.", "values": {"host_band_gap_eV": 2.74, "stable_charges": [1, 0], "transition_levels": [{"charges": "+1/0", "above_valence_band_eV": 2.72, "below_conduction_band_eV": 0.02, "kind": "shallow donor"}]}, "structure": {"cell": {"a": 5.797, "b": 8.96, "c": 6.419}, "sites": [["Zn", "4c", 0, 0.3383, 0.25], ["In", "4a", 0, 0, 0], ["Ga", "4c", 0, 0.6536, 0.25], ["O", "8f", 0, 0.2367, 0.5119], ["O", "8g", 0.2389, 0.5086, 0.25]], "relaxed_in": "r²SCAN", "starting_structure": "a calculated one from the Alexandria database"}, "ground_state": {"method": "r²SCAN", "program": "our DFT code", "energy_above_hull_meV_per_atom": 62, "magnetic_order": "none"}, "notes_on_the_results": {"notes": ["VASP then ran HSE06 on two of the defect's structures and on the perfect cell, with the atoms held. Those are the states that were stable in r²SCAN or might become so, and the hybrid hasn't tested any other charge. The valence-band top is the perfect cell's highest level, moved by r²SCAN's step from its k-point to the true top, and the gap of 2.7 eV is HSE06's by our DFT code.", "As the Fermi level rises through the gap, the defect's charge goes from +1 to 0. (+1/0) is shallow: no deeper state of its electron was found, and a hydrogen-like model with a calculated band mass of 0.22 free-electron masses binds it by roughly 0.021 eV. No negative state was found to be stable in the gap.", "Counting from the valence-band top, the study from r²SCAN's energies, in the same gap, has (+1/0) shallow, about 0.021 eV from the conduction-band bottom by a hydrogen-like model.", "At a charge of +1, it has 4 O at 1.99 to 2.12 Å, where Zn had 4 O at 1.91 to 2.06 Å.", "In HSE06 some of the charge is in a band at a charge of 0, so that state is left out.", "At a charge of −1 the extra electrons spread widely from each of the search's usual starting structures that settled in PBEsol, whose conduction band lies too low. So four distorted starting structures were relaxed again at a k-point where that band lies 0.96 eV higher. None gave a settled structure with those electrons localised in the gap. A DX centre isn't ruled out.", "These further numbers aren't settled. A state at a charge of 0 isn't counted, since some of the charge is in a band. If it is counted, then by HSE06's own states, at +1 and 0, (+1/0) lies 0.60 eV inside the conduction band. The energy of so spread an electron depends on the cell. At its one k-point, the perfect crystal's lowest empty level lies 0.94 eV above the conduction-band bottom, and the electron gains up to 0.13 eV by exchange with itself.", "A shallow level's depth isn't the hybrid's own, since the model takes its mass and permittivity from the study in r²SCAN. HSE06 often makes so wide a gap too narrow, by a few tenths of an eV or, in the widest, by over 2 eV, so levels may lie further from one edge or both than is given, and one just inside the true gap may be missed.", "The remaining notes are on the crystal's structure and ground state.", "Another structure of this formula, one from the Materials Project in space group R3m, lies 40 meV per atom below the crystal."]}, "run_times": {"this_property": ["Our DFT code, r²SCAN single point (14 atoms, 60 k-points): 9 s on 4 vCPUs (AMD EPYC).", "Our DFT code, HSE06 single point (14 atoms, 64 k-points): 37 s on 16 vCPUs (AMD EPYC).", "Our DFT code, r²SCAN single point with band energies (14 atoms, 180 k-points, bands at 4 k-points): 11 s on 4 vCPUs (AMD EPYC).", "Our DFT code, r²SCAN DFPT Γ-point phonons, permittivity and Born charges with their ground state (14 atoms, 96 k-points, further k-points of its own for the field's response): 45 s on 16 vCPUs (AMD EPYC).", "pydefect, finite-size charge corrections, 8 runs: 3 s each on 4 vCPUs (AMD EPYC), summing to 24 s.", "Its runs, timed or not, include those on the perfect crystal, and the semilocal search for the defect's structures."]}}